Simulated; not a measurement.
{"formula": "C17H19ClO", "space_group": "P-1", "property": "refractive index and optical absorption", "method": {"name": "r²SCAN+rVV10 by independent particles, moved to HSE06's gap, without excitons, local fields, phonons or spin–orbit coupling", "program": "dft", "known_error": "In our tests on three crystals of molecules or rare-gas atoms the refractive index was 6 to 9% too high, partly because their relaxed cells are denser than the measured ones."}, "notes": ["Local fields, which are strong in a molecule or a molecular ion, would lower the index most along its bonds, and can halve the birefringence, though they hardly changed a carbonate's.", "The onsets rest on HSE06's gap, which is too narrow in such crystals, and leave out excitons, which lower a real edge and so take back much of that error, or reverse it. In our two tests, that gap lay 0.3 and 0.4 eV above the measured edge of absorption.", "Coordinates of k are in the reciprocal axes of the conventional cell.", "The remaining notes are on the crystal's structure and ground state.", "In a crystal of molecules, the gap in r²SCAN+rVV10 was typically 35 to 45% narrower than by G₀W₀ in our tests."], "values": {"refractive_index_at_long_wavelengths": 1.74, "electronic_permittivity": 3.01, "refractive_index_at_589_nm": 1.77, "refractive_index_at_589_nm_by_polarisation": {"at 7° from c": 1.71, "at 24° from b": 1.75, "at 42° from a": 1.85}, "birefringence_at_long_wavelengths": 0.13, "birefringence_at_589_nm": 0.145, "abbe_number": 28, "onset_of_direct_absorption_at_1_per_μm_eV": 5.17, "onset_above_band_gap_eV": 0.05, "onset_of_direct_absorption_at_10_per_μm_eV": 5.2, "direct_absorption_at_589_nm_per_μm": 0, "efficiency_of_an_ideal_solar_cell_0.5_μm_thick_by_direct_absorption_percent": 0.0}, "structure": {"cell": {"a": 5.748, "b": 8.551, "c": 15.212, "alpha": 103.21, "beta": 97.66, "gamma": 105.65}, "sites": [["C", "2i", -0.0059, 0.2212, 0.2587], ["C", "2i", 0.0138, 0.5921, 0.1471], ["C", "2i", 0.033, 0.3407, 0.5388], ["C", "2i", 0.0678, 0.4614, 0.6218], ["C", "2i", 0.0745, 0.2051, 0.937], ["C", "2i", 0.0905, 0.5741, 0.8301], ["C", "2i", 0.0886, 0.3966, 0.2441], ["C", "2i", 0.0868, 0.0038, 0.3216], ["C", "2i", 0.1592, 0.0967, 0.709], ["C", "2i", 0.1304, 0.5293, 0.3356], ["C", "2i", 0.1623, 0.1614, 0.3058], ["C", "2i", 0.1808, 0.3716, 0.9168], ["C", "2i", 0.2002, 0.7735, 0.5029], ["C", "2i", 0.2522, 0.8798, 0.7709], ["C", "2i", 0.3283, 0.038, 0.7548], ["C", "2i", 0.3635, 0.6425, 0.378], ["C", "2i", 0.3983, 0.7645, 0.461], ["H", "2i", 0.018, 0.0986, 0.8752], ["H", "2i", 0.0802, 0.7971, 0.0284], ["H", "2i", 0.0813, 0.695, 0.2111], ["H", "2i", 0.1389, 0.6805, 0.8924], ["H", "2i", 0.1875, 0.3381, 0.5053], ["H", "2i", 0.174, 0.5897, 0.1158], ["H", "2i", 0.2161, 0.2203, 0.6972], ["H", "2i", 0.2503, 0.5507, 0.653], ["H", "2i", 0.2187, 0.9578, 0.3576], ["H", "2i", 0.2619, 0.5747, 0.8063], ["H", "2i", 0.2503, 0.4736, 0.9813], ["H", "2i", 0.2264, 0.8673, 0.5679], ["H", "2i", 0.2954, 0.3335, 0.159], ["H", "2i", 0.3389, 0.3677, 0.8843], ["H", "2i", 0.3537, 0.2398, 0.3299], ["H", "2i", 0.3875, 0.8367, 0.8069], ["H", "2i", 0.4187, 0.147, 0.5078], ["H", "2i", 0.5203, 0.1155, 0.7785], ["H", "2i", 0.4825, 0.3656, 0.6543], ["O", "2i", 0.3232, 0.4161, 0.218], ["Cl", "2i", 0.3037, 0.1608, 0.0138]], "relaxed_in": "r²SCAN+rVV10", "starting_structure": "a measured one from the Crystallography Open Database"}, "ground_state": {"method": "r²SCAN+rVV10", "program": "dft", "energy_above_hull_meV_per_atom": 140, "magnetic_order": "none"}, "notes_on_the_results": {"notes": ["Every transition is moved up by 0.75 eV, which makes the least direct gap 5.17 eV, as in HSE06. The band gap in HSE06 is 5.12 eV, and without phonons nothing is absorbed between the two.", "The transition across r²SCAN+rVV10's least direct gap, at a point near k = (0.49, −0.36, 0.37), is weak: its Kane energy 2|p|²/m is 0.70 eV, as a mean over polarisations. The first transition at that point whose mean Kane energy is 1 eV or more lies 0.38 eV higher. But absorption is strong just above that gap, so the transition across the least direct gap doesn't describe the edge.", "The polarisations' onsets lie close together: their spread, from where one reaches 1 per μm to where all do, is 0.07 eV.", "Up to 12 eV, the mean ε₂, smoothed by 0.1 eV, has a peak of 6.2 at 6.0 eV."]}, "run_times": {"this_property": ["HSE06 single point with band energies (76 atoms, 12 k-points, bands at 10 k-points): 35 s on 32 vCPUs (AMD EPYC).", "r²SCAN+rVV10 single point with independent-particle optics (76 atoms, 30 k-points, 273 bands, k·p interpolation between the k-points): 2.0 min on 16 vCPUs (Intel Xeon).", "r²SCAN+rVV10 single point with independent-particle optics (76 atoms, 30 k-points, 1 k-point for the optics, 111 empty bands): 42 s on 16 vCPUs (Intel Xeon).", "Together these used 62 vCPU-minutes."]}}